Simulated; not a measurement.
{"step": "RuH2(PF3)3* → RuH(PF3)3* + H*", "face": "Ru(0001)", "about": "Part of a network of reactions for the thermal atomic layer deposition of Ru on itself. The slab was cut from the crystal at rev-vdW-DF2's lattice (a = 2.711, c = 4.276 Å), and is 6.4 Å thick, with its lowest 50% of atoms held. In rev-vdW-DF2's tests of this slab with Cl, CO and an adatom, a finer k-mesh than the energies' moved an energy of adsorption by up to 0.01 eV (0.5%), a wider cell (where the site was the same) by 0.01 eV (0.6%), and more held layers by 0.07 eV (3.3%), where the percentages are of those energies' mean size.", "method": "Plane-wave PAW DFT in our DFT code. rev-vdW-DF2 made the structures and vibrations, from starts that learned potentials proposed, and r²SCAN+rVV10, optB88-vdW and RPBE are single points on those structures. optB88-vdW is close kin to rev-vdW-DF2, so their agreement shows little, and RPBE has no dispersion, so it binds large fragments too weakly. A star marks what is adsorbed. Each fragment is alone in its cell on a clean face, where a film that grows is crowded and rough. Energies are electronic, with no zero-point energy unless they say so. The slab is Ru100, with its lowest 50 atoms held, in a cell of 1.59 nm² by 25 Å, with a dipole correction. Its k-mesh is 2×2 shifted for structures and 3×3 shifted for energies, which are extrapolated from a Gaussian smearing of 0.2 eV. Each energy had a search for lower electronic states. rev-vdW-DF2's also tested for a magnet, and the other methods have spin only where it found one. Wavenumbers are with the slab held still, so by the reduced mass the stretch of a bond to one of its atoms is too low, by up to about half where that atom is much the lighter. Reactants and products are each at their lowest found, and apart, from runs that aren't among those timed here. Atoms count as bonded within 1.22 times the sum of their covalent radii plus 0.1 Å, and hollows of different stacking aren't told apart.", "search": "The learned potential PET-MAD began 18 scans and 40 guesses with the bonds half made, and refined the lowest, which it also tried at 24 other places. Another learned potential climbed from 32 copies of the lowest tops. DFT tried 3 of the lowest paths, and a lower one may exist. Moves between sites and conformers are taken to be faster than the step. One calculator jumped between all these structures, which is the likely cause of any warning on its trajectory's energy.", "known_errors": ["Against 15 barriers of small molecules on Ru, Rh, Ir and NiAl, derived from measurements (three are those of functionals that match molecular beams, one of them RPBE), the mean absolute error was 0.41 eV (46% of the mean size) in rev-vdW-DF2, 0.50 (55%) in r²SCAN+rVV10, 0.35 (39%) in optB88-vdW and 0.16 (18%) in RPBE. On average rev-vdW-DF2 put the 7 from the gas 0.56 eV (77%) too low, the 5 splittings on the surface 0.29 eV (31%) too low and the 3 recombinations 0.28 eV (22%) too high. In rev-vdW-DF2, 29 differences between them of over 0.2 eV (0.87 on average) were 58% off, and 86% had the right sign. So rev-vdW-DF2 missed our pass mark (0.2 eV and 25%, with differences under 50% off and 85% right in sign). RPBE met it. Trends between faces are barely tested. No measured case had a halogen, a precursor or a large ligand, or was on Mo or a silicide.", "In all 26 whole reactions that were checked against tabulated enthalpies (of metal halides, carbonyls and RuO₄), all four methods put the way from the gaseous precursor to the film too far uphill, by a mean 1.6 to 1.9 eV a molecule (47% to 57% of the mean size). Their spread doesn't show this error, and how it's shared among the steps is unknown.", "A random 162 steps were searched again on PET-MAD alone, about three times as hard and from another seed. In rev-vdW-DF2 its top was over 0.1 eV lower (about 14% of a typical barrier) in 24, and that much higher in 11. Only 10 of the lower ones were converged saddles that lead to the products, and those were at most 0.5 eV lower.", "As a test of the program alone, VASP made r²SCAN+rVV10 single points on the same structures for 1099 steps of smaller fragments without spin. Its barriers differed from our DFT code's by a mean 0.004 eV (0.6% of their mean size), and by at most 0.03."], "outcome": "The top is a saddle that was converged on DFT's forces, with a negative curvature along its mode. DFT relaxations from its two sides gave the structures before and after it. Those could stop at 0.05 eV/Å, so either may be a shelf and no true minimum.", "top_above_the_reactants_eV": {"rev-vdW-DF2": 0.13, "r²SCAN+rVV10": 0.14, "optB88-vdW": 0.1, "RPBE": 0.18, "range": "0.08 eV, 58% of their mean size (0.04 eV without RPBE)"}, "reaction_energy_eV": {"rev-vdW-DF2": -0.18, "r²SCAN+rVV10": -0.2, "optB88-vdW": -0.19, "RPBE": -0.15, "range": "0.05 eV, 28% of their mean size (0.02 eV without RPBE)", "signs": "agree"}, "rates": {"about": "By transition-state theory, at kT/h over the highest in free energy of the top and the two sides, with no tunnelling, diffusion or count of equivalent paths. Where two fragments meet, a constant is per site, and is to be multiplied by both coverages. The adsorbate's atoms vibrate harmonically on a rigid slab, with imaginary modes and those under 50 cm⁻¹ raised to that, which understates the entropy of what is loosely bound.", "°C": [200, 300, 400], "forward": {"rev-vdW-DF2_zero_point_change_to_the_top_eV": 0.01, "rev-vdW-DF2_prefactor_over_the_top_at_300_°C_per_s": "1.1e+13", "log10_rate_constant_per_s": {"rev-vdW-DF2": [11.6, 11.8, 12.0], "r²SCAN+rVV10": [11.5, 11.8, 12.0], "optB88-vdW": [11.9, 12.1, 12.3], "RPBE": [11.0, 11.4, 11.7], "range": [0.9, 0.7, 0.6], "range_without_RPBE": [0.4, 0.3, 0.3]}}, "backward": {"rev-vdW-DF2_zero_point_change_to_the_top_eV": 0.0, "rev-vdW-DF2_prefactor_over_the_top_at_300_°C_per_s": "8.4e+12", "log10_rate_constant_per_s": {"rev-vdW-DF2": [9.6, 10.2, 10.6], "r²SCAN+rVV10": [9.2, 9.9, 10.4], "optB88-vdW": [9.9, 10.4, 10.8], "RPBE": [9.4, 10.0, 10.5], "range": [0.7, 0.5, 0.4], "range_without_RPBE": [0.7, 0.5, 0.4]}}}, "in_rev-vdW-DF2": {"apart": {"RuH2(PF3)3*": "Ru to 3 Ru; H to 2 Ru (×2)", "RuH(PF3)3*": "Ru to 3 Ru; H to 2 Ru", "H*": "H to 3 Ru"}, "along_the_path": {"before": {"eV_against_the_top_on_the_structures_mesh": -0.08, "parting_Ru1–H15_Å": 1.86, "bonded": "Ru to 3 Ru; H to 1 Ru (×2)"}, "top": {"eV_against_the_top_on_the_structures_mesh": 0.0, "parting_Ru1–H15_Å": 2.34, "bonded": "Ru to 3 Ru; H to 1 Ru; H to 2 Ru"}, "after": {"eV_against_the_top_on_the_structures_mesh": -0.18, "parting_Ru1–H15_Å": 3.6, "bonded": "Ru to 3 Ru; H to 2 Ru; H to 3 Ru"}}, "at_the_top": {"bonds_to_the_slab_Å": {"Ru1–Ru(s)": [2.73, 2.78, 2.9], "H14–Ru(s)": [1.77], "H15–Ru(s)": [1.77, 1.95]}, "own_bonds_Å": {"Ru1–P3": 2.22, "F2–P3": 1.58, "P3–F4": 1.57, "P3–F5": 1.58, "Ru1–P7": 2.19, "F6–P7": 1.58, "P7–F8": 1.59, "P7–F9": 1.58, "Ru1–P11": 2.21, "F10–P11": 1.58, "P11–F12": 1.58, "P11–F13": 1.59, "Ru1–H14": 1.8}, "bader_charge_e": -0.43, "bader_charges_e": {"Ru1": 0.06, "F2": -0.8, "P3": 2.4, "F4": -0.79, "F5": -0.8, "F6": -0.79, "P7": 2.38, "F8": -0.81, "F9": -0.81, "F10": -0.81, "P11": 2.34, "F12": -0.79, "F13": -0.81}, "work_function_eV": {"clean": 5.29, "with_it": 5.37}, "d_band_centre_of_the_bonded_atoms_when_clean_eV": -1.46, "largest_move_of_a_slab_atom_Å": 0.04, "wavenumbers_cm-1": "485i 20 22 25 32 43 46 49 59 66 67 76 123 180 190 194 200 207 213 281 284 308 329 337 352 359 373 376 483 485 489 503 692 771 783 800 804 812 824 827 831 864 1196 1303 1360", "structure_Å": "Ru1 0.00 0.00 2.31; F2 0.68 -2.82 3.89; P3 -0.35 -1.63 3.78; F4 -0.44 -1.29 5.32; F5 -1.67 -2.48 3.67; F6 -1.34 1.48 4.89; P7 -1.08 1.61 3.34; F8 -2.58 1.94 2.93; F9 -0.52 3.08 3.37; F10 3.16 -0.47 3.20; P11 1.94 0.54 3.21; F12 1.94 0.83 4.77; F13 2.74 1.86 2.81; H14 -1.63 -0.52 1.74; H15 1.03 -1.79 1.22; Ru(s) -1.41 -0.54 -0.02; Ru(s) 1.36 -0.53 0.01; Ru(s) -0.01 1.80 0.04; Ru(s) -0.02 -2.91 0.02"}}, "notes": ["Whatever has over nine atoms other than H is in a wider cell than the rest. Each energy is taken against its own cell's clean slab."], "run_times": ["a search for a fragment's poses with the learned potential PET-MAD (115 atoms): 1,522 s on 16 vCPUs (AMD EPYC).", "a search for a step's saddles with the learned potential PET-MAD (115 atoms): 1,008 s on 16 vCPUs (AMD EPYC).", "rev-vdW-DF2 search for a saddle and its ends in our DFT code, with the learned potential PET-MAD choosing the steps, 2 runs (115 atoms): 690 to 1,842 s each on 16 vCPUs (AMD EPYC).", "rev-vdW-DF2 relaxation of a slab in our DFT code (100 atoms): 82 s on 16 vCPUs (AMD EPYC).", "rev-vdW-DF2 single point on a slab in our DFT code, with a search for lower electronic states, 3 runs (100 to 115 atoms): 47 to 1,061 s each on 16 vCPUs (AMD EPYC).", "r²SCAN+rVV10 single point on a slab in our DFT code, with a search for lower electronic states, 2 runs (100 to 115 atoms): 266 to 335 s each on 16 vCPUs (AMD EPYC).", "optB88-vdW single point on a slab in our DFT code, with a search for lower electronic states, 2 runs (100 to 115 atoms): 78 to 106 s each on 16 vCPUs (AMD EPYC).", "RPBE single point on a slab in our DFT code, with a search for lower electronic states, 2 runs (100 to 115 atoms): 54 to 116 s each on 16 vCPUs (AMD EPYC).", "searches for saddles and their ends with a learned potential, and not DFT (115 atoms): 28 s on one shared H100.", "rev-vdW-DF2 force constants of an adsorbate by finite differences in our DFT code, 3 runs (115 atoms): 1,009 to 1,326 s each on 16 vCPUs (AMD EPYC)."]}